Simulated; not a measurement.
{"formula": "Bi2O2(TeO3)", "space_group": "Aem2", "property": "Seebeck coefficient against doping and temperature", "of": {"carriers": "holes"}, "method": {"name": "Boltzmann equation at a constant relaxation time, on HSE06's bands with spin–orbit coupling, as our own script fitted them to its levels and r²SCAN's", "program": "The DFT code and BoltzTraP2 26.3.1", "known_error": "In our only tests with gaps over 1 eV in r²SCAN, on three oxides and TiCoSb, whose gaps reach 2.2 eV, it fell short of all 14 measured coefficients, typically by a third. Our checks add no k-points between the lines that a note describes, so a value can occasionally be off by several times what they show, above all where many bands cross near an edge, as in a supercell."}, "notes": ["Each mass is that of one parabolic band with as many holes and the same conductivity or Seebeck coefficient.", "The values without an axis are for grains of all orientations side by side.", "While one sign of carrier conducts, the coefficient depends on how the relaxation time changes with energy, and not on its length. The second set of values has scattering in proportion to the density of states, which in doped crystals missed measurements by more, nearly always falling short, and sometimes had the wrong sign.", "The highest power factor is sought among the dopings of 10¹⁷ to 10²¹ per cm³ that give the coefficient the carriers' own sign, and leave the Fermi level within 0.5 eV of the gap.", "Doping only moves the Fermi level in the static crystal's bands, which is crude at 10²¹ per cm³. Phonon drag and polarons are left out, and whether the crystal can be so doped or so heated isn't calculated.", "The remaining notes are on the crystal's structure and ground state.", "Without spin–orbit coupling, a wide gap in r²SCAN+rVV10 of an oxide of Bi is typically within about 10% of the measured edge of absorption."], "structure": {"cell": {"a": 11.542, "b": 16.442, "c": 5.497}, "sites": [["Bi", "4c", 0.1208, 0.25, 0], ["Bi", "4c", 0.3763, 0.25, 0.4822], ["Bi", "8d", 0.1088, 0.085, 0.4682], ["Te", "8d", 0.3685, 0.0797, 0.9602], ["O", "4a", 0, 0, 0.2671], ["O", "4c", 0.2095, 0.25, 0.3492], ["O", "8d", 0.0186, 0.1606, 0.1884], ["O", "8d", 0.2349, 0.0454, 0.1216], ["O", "8d", 0.2965, 0.1593, 0.7682], ["O", "8d", 0.4336, 0.1449, 0.2061]], "relaxed_in": "r²SCAN+rVV10", "starting_structure": "a measured one from the Crystallography Open Database"}, "values": {"net_doping_per_cm3": [1e+18, 1e+19, 1e+20, 1e+21], "seebeck_coefficient_microvolt_per_K": {"300 K": [557, 360, 174, 31], "600 K": [640, 442, 247, 71], "900 K": [691, 493, 296, 113]}, "seebeck_coefficient_with_scattering_by_density_of_states_microvolt_per_K": {"300 K": [504, 307, 124, -19], "600 K": [585, 387, 192, 11], "900 K": [636, 437, 240, 50]}, "seebeck_coefficient_by_axis_microvolt_per_K": {"a": {"300 K": [553, 356, 168, 8], "600 K": [628, 430, 234, 50], "900 K": [677, 479, 282, 98]}, "b": {"300 K": [563, 366, 180, 40], "600 K": [647, 449, 253, 72], "900 K": [692, 493, 296, 107]}, "c": {"300 K": [556, 360, 177, 71], "600 K": [664, 466, 274, 114], "900 K": [726, 528, 332, 154]}}, "conductivity_over_relaxation_time_1e18_per_ohm_m_s": {"300 K": [0.018, 0.18, 1.7, 10], "600 K": [0.013, 0.13, 1.2, 7.8], "900 K": [0.0089, 0.089, 0.85, 6.0]}, "conductivity_over_relaxation_time_by_axis_1e18_per_ohm_m_s": {"a": {"300 K": [0.027, 0.27, 2.5, 13], "600 K": [0.019, 0.19, 1.7, 9.5], "900 K": [0.012, 0.12, 1.1, 7.2]}, "b": {"300 K": [0.019, 0.19, 1.9, 13], "600 K": [0.015, 0.15, 1.4, 9.6], "900 K": [0.01, 0.1, 1.0, 7.1]}, "c": {"300 K": [0.0071, 0.07, 0.67, 5.1], "600 K": [0.0057, 0.057, 0.55, 4.4], "900 K": [0.0045, 0.045, 0.44, 3.6]}}, "fermi_level_below_the_valence_band_top_eV": {"300 K": [-0.1, -0.04, 0.03, 0.17], "600 K": [-0.27, -0.15, -0.03, 0.14], "900 K": [-0.47, -0.29, -0.11, 0.1]}, "conductivity_mass_in_electron_masses": {"300 K": [1.6, 1.6, 1.7, 2.7], "600 K": [2.1, 2.2, 2.3, 3.6], "900 K": [3.2, 3.2, 3.3, 4.7]}, "seebeck_mass_in_electron_masses": {"300 K": [1.6, 1.6, 1.6, 1.1], "600 K": [1.6, 1.6, 1.5, 1.2], "900 K": [1.5, 1.5, 1.5, 1.4]}, "highest_power_factor_over_relaxation_time_1e10_W_per_m_K2_s": {"300 K": 5.2, "600 K": 8.6, "900 K": 10}, "doping_at_that_power_factor_per_cm3": {"300 K": 1e+20, "600 K": 2e+20, "900 K": 4e+20}, "seebeck_coefficient_at_that_power_factor_microvolt_per_K": {"300 K": 149, "600 K": 179, "900 K": 188}, "gap_of_these_bands_eV": 3.06}, "ground_state": {"method": "r²SCAN+rVV10", "program": "dft", "energy_above_hull_meV_per_atom": 0, "magnetic_order": "none"}, "notes_on_the_results": {"notes": ["The bands are r²SCAN's, corrected by a fit to HSE06's own levels at 34 k-points. Near the edges the fit misses a point that is left out of it by about 3 meV, on average.", "The bands have a gap of 3.06 eV, against a gap of 2.44 eV in r²SCAN with spin–orbit coupling.", "Within 0.3 eV of their top, the valence bands have maxima at the zone-boundary point k = (0.5, 1, 0) (one valley) and at a point near k = (0, 0.99, 0.32) (2 valleys, 0.30 eV lower). Here k is in the reciprocal axes of the conventional cell. Valleys with a barrier of under 15 meV between them count as one. Where two bands cross, the interpolation can make the crossing look like a valley.", "The sums count the calculated bands' states within 1.2 eV of the band edges, with BoltzTraP2's limit on the Fermi function's argument (fd._FD_XMAX) set to 60. For the second set, our script finds the mean squared velocity at each energy in bins of 0.005 meV, on up to eight randomly shifted k-meshes.", "BoltzTraP2 interpolated the bands from 459 k-points that symmetry leaves distinct, and misses further points near the edges by about 1 meV. The crystal's lattice planes lie up to 11.5 Å apart, so each k-point near a band edge was put on a line of 16 across the zone, at right angles to those planes. As a check, the sums were repeated with lines of half as many, and with a Fourier series that is smoother from one line to the next, each time with other random shifts. That changes the given tables of Seebeck coefficients and conductivities by 1% or less, with a coefficient's size taken as at least 86 μV/K and at most 500."]}, "run_times": {"this_property": ["r²SCAN single point (32 atoms, 24 k-points): 40 s on 4 vCPUs (Intel Xeon 6975P-C).", "r²SCAN single point (32 atoms, 96 k-points): 19 s on 16 vCPUs (AMD EPYC).", "r²SCAN single point with band energies, 2 runs (32 atoms, 24 k-points): 52 s (bands at 9 k-points) and 1.9 min (bands at 28 k-points) on 4 vCPUs (Intel Xeon).", "r²SCAN+SOC single point with band energies, 12 runs (32 atoms, 24 k-points): from 56 s (bands at 4 k-points) to 8.8 min (bands at 49 k-points) on 16 vCPUs, summing to 44 min.", "Gaussian-process model of a hybrid's correction to the bands, 3 runs: 1 to 2 s each on 4 vCPUs (AMD EPYC), summing to 4 s.", "HSE06+SOC single point with band energies, 5 runs (32 atoms, 6 k-points, bands at 6 k-points, light settings): 4.3 to 5.5 min each on 32 vCPUs (AMD EPYC), summing to 25 min.", "BoltzTraP2, band interpolation and Boltzmann transport, 3 runs (32 atoms, 32 bands): from 29 s (459 irreducible k-points) to 34 s (249 irreducible k-points) on 4 vCPUs (AMD EPYC), summing to 93 s.", "BoltzTraP2, band interpolation and search for valleys (32 atoms, 32 bands, 119 irreducible k-points): 3 s on 4 vCPUs (AMD EPYC).", "Together these used 26 vCPU-hours."]}}